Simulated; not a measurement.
{"formula": "Li2CaTa2O7", "space_group": "Cmcm", "property": "Seebeck coefficient against doping and temperature", "of": {"carriers": "electrons"}, "method": {"name": "Boltzmann equation at a constant relaxation time, on r²SCAN's bands with spin–orbit coupling", "program": "The DFT code and BoltzTraP2 26.3.1", "known_error": "In our only tests with gaps over 1 eV in r²SCAN, on three oxides and TiCoSb, whose gaps reach 2.2 eV, it fell short of all 14 measured coefficients, typically by a third. Our checks add no k-points between the lines that a note describes, so a value can occasionally be off by several times what they show, above all where many bands cross near an edge, as in a supercell."}, "notes": ["Each mass is that of one parabolic band with as many electrons and the same conductivity or Seebeck coefficient.", "While one sign of carrier conducts, the coefficient depends on how the relaxation time changes with energy, and not on its length. The second set of values has scattering in proportion to the density of states, which in doped crystals missed measurements by more, nearly always falling short, and sometimes had the wrong sign.", "The highest power factor is sought among the dopings of 10¹⁷ to 10²¹ per cm³ that give the coefficient the carriers' own sign, and leave the Fermi level within 0.5 eV of the gap.", "Doping only moves the Fermi level in the static crystal's bands, which is crude at 10²¹ per cm³. Phonon drag and polarons are left out, and whether the crystal can be so doped or so heated isn't calculated.", "The remaining notes are on the crystal's structure and ground state.", "A real form can lie above another if it is made at high pressure or temperature. DFT can also misrank two forms, as r²SCAN puts rutile above anatase, and hcp Co above bcc.", "In a wide-gap oxide of Ti, V, Nb, Ta, Mo or W, the gap in r²SCAN is typically 0 to 15% below the measured edge of absorption, by our tests."], "caution": "Some of these results are doubtful; see the notes after them.", "structure": {"cell": {"a": 18.077, "b": 5.511, "c": 5.529}, "sites": [["Li", "8e", 0.237, 0, 0], ["Ca", "4c", 0, 0.2499, 0.25], ["Ta", "8g", 0.1127, 0.7461, 0.25], ["O", "4c", 0, 0.8312, 0.25], ["O", "8e", 0.1198, 0, 0], ["O", "8e", 0.4158, 0, 0], ["O", "8g", 0.2147, 0.6961, 0.25]], "relaxed_in": "r²SCAN", "starting_structure": "a calculated one from the Materials Project"}, "values": {"net_doping_per_cm3": [1e+18, 1e+19, 1e+20, 1e+21], "seebeck_coefficient_microvolt_per_K": {"300 K": [-519, -322, -141, -25], "600 K": [-602, -404, -211, -50], "900 K": [-645, -447, -251, -72]}, "seebeck_coefficient_with_scattering_by_density_of_states_microvolt_per_K": {"300 K": [-488, -290, -102, -21], "600 K": [-568, -370, -182, -43], "900 K": [-618, -420, -228, -62]}, "seebeck_coefficient_by_axis_microvolt_per_K": {"a": {"300 K": [-469, -277, -132, -23], "600 K": [-563, -366, -175, -45], "900 K": [-606, -408, -213, -71]}, "b": {"300 K": [-519, -322, -142, -25], "600 K": [-603, -405, -212, -50], "900 K": [-646, -448, -251, -73]}, "c": {"300 K": [-518, -321, -141, -25], "600 K": [-601, -403, -211, -50], "900 K": [-644, -446, -250, -72]}}, "conductivity_over_relaxation_time_1e18_per_ohm_m_s": {"300 K": [0.05, 0.5, 4.9, 44], "600 K": [0.049, 0.49, 4.8, 44], "900 K": [0.047, 0.47, 4.7, 43]}, "conductivity_over_relaxation_time_by_axis_1e18_per_ohm_m_s": {"a": {"300 K": [4.7e-06, 4.4e-05, 0.00035, 0.0014], "600 K": [3.3e-06, 3.2e-05, 0.00029, 0.0014], "900 K": [2.7e-06, 2.6e-05, 0.00024, 0.0015]}, "b": {"300 K": [0.067, 0.67, 6.7, 61], "600 K": [0.066, 0.66, 6.5, 60], "900 K": [0.064, 0.64, 6.4, 59]}, "c": {"300 K": [0.082, 0.82, 8.1, 72], "600 K": [0.08, 0.8, 7.9, 71], "900 K": [0.078, 0.77, 7.7, 70]}}, "fermi_level_above_the_conduction_band_bottom_eV": {"300 K": [-0.1, -0.04, 0.05, 0.31], "600 K": [-0.24, -0.12, 0.01, 0.31], "900 K": [-0.41, -0.23, -0.03, 0.3]}, "conductivity_mass_in_electron_masses": {"300 K": [0.56, 0.57, 0.57, 0.64], "600 K": [0.58, 0.58, 0.59, 0.64], "900 K": [0.6, 0.6, 0.6, 0.66]}, "seebeck_mass_in_electron_masses": {"300 K": [1.2, 1.2, 1.2, 0.83], "600 K": [1.2, 1.2, 1.1, 0.84], "900 K": [1.1, 1.1, 1.1, 0.83]}, "highest_power_factor_over_relaxation_time_1e10_W_per_m_K2_s": {"300 K": 9.9, "600 K": 23, "900 K": 36}, "doping_at_that_power_factor_per_cm3": {"300 K": 1e+20, "600 K": 2e+20, "900 K": 3e+20}, "seebeck_coefficient_at_that_power_factor_microvolt_per_K": {"300 K": -124, "600 K": -154, "900 K": -165}, "gap_of_these_bands_eV": 3.12}, "ground_state": {"method": "r²SCAN", "program": "dft", "energy_above_hull_meV_per_atom": 6, "magnetic_order": "none"}, "notes_on_the_results": {"notes": ["The bands have a gap of 3.12 eV, against a gap of 3.13 eV without spin–orbit coupling.", "Within 0.3 eV of their bottom, the conduction bands have minima at the zone-boundary point k = (1, 0, 0) (one valley) and at Γ (one valley, 0.07 eV higher). Here k is in the reciprocal axes of the conventional cell. Valleys with a barrier of under 15 meV between them count as one. Where two bands cross, the interpolation can make the crossing look like a valley.", "The sums count the calculated bands' states within 1.2 eV of the band edges, with BoltzTraP2's limit on the Fermi function's argument (fd._FD_XMAX) set to 60. For the second set, our script finds the mean squared velocity at each energy in bins of 0.005 meV, on up to eight randomly shifted k-meshes.", "BoltzTraP2 interpolated the bands from 260 k-points that symmetry leaves distinct, and misses further points near the edges by about 1 meV. The crystal's lattice planes lie up to 9.0 Å apart, so each k-point near a band edge was put on a line of 12 across the zone, at right angles to those planes. As a check, the sums were repeated with lines of half as many, and with a Fourier series that is smoother from one line to the next, each time with other random shifts. That changes the given tables of Seebeck coefficients and conductivities by 4% or less, with a coefficient's size taken as at least 86 μV/K and at most 500.", "The values without an axis are for grains of all orientations side by side. It can conduct under 5% as well along a as it does at best, so the coefficient there is of little use.", "The remaining notes are on the crystal's structure and ground state.", "The crystal lies 6 meV per atom above another structure of this formula, one from the Materials Project in space group Pnma."]}, "run_times": {"this_property": ["r²SCAN+SOC single point with band energies, 3 runs (24 atoms, 36 k-points): from 15 s (bands at 40 k-points) to 56 s (bands at 64 k-points) on 16 vCPUs, summing to 95 s.", "r²SCAN+SOC single point with band energies (24 atoms, 36 k-points, bands at 123 k-points): 92 s on 16 vCPUs (Intel Xeon).", "BoltzTraP2, band interpolation and Boltzmann transport, 3 runs (24 atoms, 18 bands): from 35 s (260 irreducible k-points) to 41 s (177 irreducible k-points) on 4 vCPUs (AMD EPYC), summing to 1.9 min.", "BoltzTraP2, band interpolation and search for valleys (24 atoms, 18 bands, 143 irreducible k-points): 5 s on 4 vCPUs (AMD EPYC).", "Together these used 58 vCPU-minutes."]}}